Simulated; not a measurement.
{"formula": "BaPTe3", "space_group": "P2_1/c", "property": "electric field gradients and quadrupole couplings", "method": {"name": "r²SCAN+rVV10", "program": "dft", "known_error": "In our tests on 74 crystals, 83 quadrupole couplings of various elements lay typically 10% from the measured ones, and within 25% four times in five, though small ones can be far off."}, "notes": ["The gradients are for atoms at rest. Vzz is the tensor's principal value of largest size. A coupling is the size of eQVzz/h, for the isotope's tabulated quadrupole moment Q (Stone, IAEA, INDC(NDS)-0833, 2021). A site's number counts its element's sites in the structure's order.", "Spin–orbit coupling is left out, which can move the gradients at and beside Te. In our tests it moved some heavy elements' by next to nothing, and Bi's in Bi₂Se₃ by over half.", "The remaining notes are on the crystal's structure and ground state.", "The gap in r²SCAN+rVV10 is typically 20 to 30% too narrow, by our tests."], "values": {"sites": {"Ba": {"Vzz_1e21_V_per_m2": 2.12, "asymmetry": 0.74, "Vzz_axis": "at 31° to its shortest bond (to Te)", "isotope": "137Ba", "quadrupole_coupling_size_MHz": 12.1, "highest_NQR_line_MHz": 6.56}, "P": {"Vzz_1e21_V_per_m2": 1.42, "asymmetry": 0.13}, "Te1": {"Vzz_1e21_V_per_m2": 78.6, "asymmetry": 0.03}, "Te2": {"Vzz_1e21_V_per_m2": 80.4, "asymmetry": 0.13}, "Te3": {"Vzz_1e21_V_per_m2": 78.0, "asymmetry": 0.04}}}, "structure": {"cell": {"a": 7.745, "b": 8.346, "c": 13.169, "beta": 124.66}, "sites": [["Ba", "4e", 0.2212, 0.0903, 0.2531], ["P", "4e", 0.1023, 0.6046, 0.0579], ["Te", "4e", 0.1449, 0.1991, 0.9597], ["Te", "4e", 0.2718, 0.7159, 0.9617], ["Te", "4e", 0.3493, 0.5023, 0.2667]], "relaxed_in": "r²SCAN+rVV10", "starting_structure": "a calculated one from the Alexandria database"}, "ground_state": {"method": "r²SCAN+rVV10", "program": "dft", "energy_above_hull_meV_per_atom": 16, "magnetic_order": "none"}, "run_times": {"this_property": ["r²SCAN+rVV10 single point with electric field gradients (20 atoms, 60 k-points): 19 s on 16 vCPUs (AMD EPYC)."]}}